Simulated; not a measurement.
{"formula": "ZnAl10O16", "space_group": "R3m", "property": "point defect", "of": {"defect": "O vacancy", "site": ["O", "9b", 0.1875, 0.8125, 0.0217]}, "method": {"name": "DD-RSH-CAM supercell at one k-point, with the atoms held where r²SCAN left them after a search in PBEsol, and corrected for its size", "program": "VASP 6.6.1, with our DFT code for the band gap and the permittivities, and pydefect 0.10.1 for the correction", "known_error": "Seven anion vacancies' levels were 0.2 eV from measured ones on average."}, "notes": ["But for a few atoms, the crystal's cell is nearly 2 copies of a smaller one. The smaller cell's bands and phonon branches are folded into this one's zone, so a gap may be direct, or a state or mode lie at Γ, only by that folding.", "In our tests on nine oxides of Zn, Cd or main-group metals, DD-RSH-CAM's gap was always wider than the measured one, by 0.7 eV on average. So this gap may be too wide, and levels may lie nearer one edge or both than is given.", "The remaining notes are on the crystal's structure and ground state.", "The gap in r²SCAN is typically 20 to 30% too narrow, by our tests."], "caution": "Some of these results are doubtful; see the notes after them.", "values": {"host_band_gap_eV": 8.5, "stable_charges": [2, 1, 0], "further_charges_may_be_stable": true, "transition_levels": [{"charges": "+2/+1", "above_valence_band_eV": 4.58, "below_conduction_band_eV": 3.92}, {"charges": "+1/0", "above_valence_band_eV": 5.01, "below_conduction_band_eV": 3.5}]}, "structure": {"cell": {"a": 5.656, "c": 27.116}, "sites": [["Zn", "3a", 0, 0, 0.0002], ["Al", "3a", 0, 0, 0.1185], ["Al", "3a", 0, 0, 0.3118], ["Al", "3a", 0, 0, 0.5001], ["Al", "3a", 0, 0, 0.6213], ["Al", "9b", 0.1615, 0.8385, 0.8895], ["Al", "9b", 0.1686, 0.8314, 0.3968], ["O", "3a", 0, 0, 0.1874], ["O", "3a", 0, 0, 0.4344], ["O", "3a", 0, 0, 0.6878], ["O", "3a", 0, 0, 0.9273], ["O", "9b", 0.1542, 0.8458, 0.2676], ["O", "9b", 0.165, 0.835, 0.7629], ["O", "9b", 0.166, 0.834, 0.5237], ["O", "9b", 0.1875, 0.8125, 0.0217]], "relaxed_in": "r²SCAN", "starting_structure": "a calculated one from the Materials Project"}, "ground_state": {"method": "r²SCAN", "program": "our DFT code", "energy_above_hull_meV_per_atom": 29, "magnetic_order": "none"}, "notes_on_the_results": {"notes": ["Charges from +2 to 0 were calculated, in a supercell of 81 atoms whose images lie 9.6 Å apart. There, at one mean-value k-point, away from Γ, VASP relaxed nine defect structures with PBEsol, and then, with r²SCAN, the best at each charge that the defect held. A relaxation stops, often at its first step in the second functional, once it is predicted to gain under 4 meV more in the first or 8 meV in the second, and that gain is counted. One that runs out of steps may have up to 50 meV left. The size correction (after Kumagai and Oba) uses a static permittivity of 8.4 to 8.6 by axis. Of three sites it is on the one that is lowest at a charge of +2, by 0.72 and 1.51 eV in PBEsol. Its other charges were started only there, and on another site its levels may differ. Of the eight sites that O has, only three were calculated.", "VASP then ran DD-RSH-CAM on three of the defect's structures and on the perfect cell, with the atoms held. Those are the states that were stable in r²SCAN or might become so, and the hybrid hasn't tested any other charge. The valence-band top is the perfect cell's highest level, moved by r²SCAN's step from its k-point to the true top, and the gap of 8.5 eV is DD-RSH-CAM's by our DFT code. DD-RSH-CAM's share of exact exchange falls from 100% at short range to 33% at long range, which is the inverse of the crystal's electronic permittivity, and is half way between at 0.3 Å.", "As the Fermi level rises through the gap, the defect's charge goes from +2 to +1, then 0. (+2/+1) lies 4.58 eV above the valence-band top and 3.92 eV below the conduction-band bottom. (+1/0) lies 5.01 eV above the valence-band top and 3.50 eV below the conduction-band bottom. No negative state was found to be stable in the gap.", "Counting from the valence-band top, the study from r²SCAN's energies, in HSE06's gap of 6.4 eV, has (+2/+1) at 3.04 eV; (+1/0) at 3.42 eV. That puts (+2/+1) 3.37 eV and (+1/0) 2.99 eV below HSE06's conduction-band bottom.", "At a charge of +2, its 3 nearest Al (at first 1.85 to 1.92 Å away) move about 0.2 Å outwards, and its nearest Zn (at first 1.93 Å away) moves about 0.35 Å outwards. At a charge of +1, with one unpaired electron and 34% of the atoms' spin on one Zn, its 3 nearest Al (at first 1.85 to 1.92 Å away) move about 0.15 Å outwards, and its nearest Zn (at first 1.93 Å away) moves about 0.15 Å inwards. At a charge of 0, its 3 nearest Al (at first 1.85 to 1.92 Å away) move by under 0.05 Å on average, and its nearest Zn (at first 1.93 Å away) moves about 0.45 Å inwards.", "No run was made at a negative charge, since the search stops where PBEsol shows no level of the defect's own for more electrons, so such a state isn't ruled out."]}, "run_times": {"this_property": ["Our DFT code, r²SCAN DFPT permittivity and Born charges with their ground state (27 atoms, 32 k-points, further k-points of its own for the field's response): 16 s on 16 vCPUs (AMD EPYC).", "Our DFT code, RPA@r²SCAN dielectric matrix at one q-point with its ground state (27 atoms, 4 k-points, 1,045 empty bands, 150 eV screening cutoff): 22 s on 16 vCPUs (AMD EPYC).", "Our DFT code, DD-RSH-CAM single point (27 atoms, 25 k-points): 37 s on 16 vCPUs (AMD EPYC).", "Our DFT code, DD-RSH-CAM's screened stand-in single point with band energies (27 atoms, 25 k-points, bands at 1 k-point): 44 s on 16 vCPUs (AMD EPYC).", "Our DFT code, r²SCAN single point (27 atoms, 32 k-points): 10 s on 4 vCPUs (Intel Xeon Platinum 8488C).", "Our DFT code, HSE06 single point with band energies (27 atoms, 25 k-points, bands at 1 k-point): 41 s on 16 vCPUs (AMD EPYC).", "Our DFT code, r²SCAN single point with band energies (27 atoms, 108 k-points, bands at 4 k-points): 18 s on 4 vCPUs (AMD EPYC).", "Our DFT code, r²SCAN DFPT Γ-point phonons, permittivity and Born charges with their ground state (27 atoms, 32 k-points, further k-points of its own for the field's response): 43 s on 16 vCPUs (AMD EPYC).", "pydefect, finite-size charge corrections, 10 runs: 2 to 3 s each on 4 vCPUs, summing to 23 s.", "Its runs, timed or not, include those on the perfect crystal, and the semilocal search for the defect's structures."]}}